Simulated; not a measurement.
{"material": "HfO2 with La on 6.25% of the cation sites and compensating vacancies on 1.56% of the O sites, as a (111) film at +1% biaxial strain", "series": ["Fluorite oxides with 2 La on cation sites and 1 anion vacancy, in a cell of 32 formula units, as a (111) film at +1% strain: the host changes", "HfO2 with 2 X on cation sites and 1 anion vacancy, in a cell of 32 formula units, as a (111) film at +1% strain: the element X changes", "HfO2 with 2 La on cation sites and 1 anion vacancy, in a cell of 32 formula units, as a (111) film: the strain changes"], "method": "Plane-wave PAW DFT in our DFT code, with static nuclei, in a neutral periodic cell of 32 formula units, Hf30La2O63. Structures were searched with the learned potential PET-MAD, which also proposed the steps, and relaxed on r²SCAN+rVV10's forces at the k-point (¼, ¼, ¼). Values in r²SCAN, PBEsol and LDA are each relaxed again in that functional, on its own lattice, and HSE06's are single points on the r²SCAN+rVV10 structures. Energies, gaps and charges are taken on four k-points that include Γ, after a search for lower electronic states, which also tries spin in the main method, and in the others if the gap is narrow. A gap is between the last filled and the first empty level there, a defect's included. The smooth cutoff is centred at 570 eV, or 510 eV in HSE06. The film is a bulk cell with no surfaces, whose plane is held at this strain from the same composition's stress-free polar phase (positive is tensile). It can stretch and shear out of that plane. The polar phase's long axis is a, its polar and spacer layers alternate along b, and its polar axis is c. Space groups are those of the pure oxides. The starting state was tested for a plateau by relaxing its atoms further, towards 0.001 eV/Å, and then its cell if they moved, and any fall of over 0.5 meV per formula unit was kept. The reversed states and any minimum on a route weren't tested so. The cations are in one fixed quasi-random arrangement. Coordinations are Hoppe's effective ones, with their weighted bond lengths. The dopants' and vacancies' sites aren't searched again in the reversed state, so it can differ in energy. Uniform reversal is a climbing elastic band on which the rows of anions along c are held in step, as is the ions' net shift along a and b. The atoms are otherwise free. A barrier is its top over the starting state. That top wasn't tested for a second unstable direction, so a lower way may lie beside it. The polarisation is half the charge that a reversal moves along c, by Berry phases. Those phases, and the images' and the reversed state's energies, are at (¼, ¼, ¼). The steepest slope is the field along c at which the band's own path would run downhill throughout. Nothing is relaxed in a field, so it only estimates the intrinsic coercive field. Real films switch by nuclei and moving walls, at lower fields. The free path holds no atoms, and its barrier depends on the cell's size. It was searched with PET-MAD, on which its way between the saddles rests. The other methods have only the saddle that is highest in the main one.", "known_errors": ["The checks against measurements give mean differences, for r²SCAN+rVV10 unless another method is named. Our marks were set beforehand. A value's is in brackets, and changes between compositions or stresses have to be within 50% of their size, with 80% going the right way.", "The polarisation by the tetragonal route, against spontaneous ones inferred from Y-doped HfO2 films: 12% off on 3 values (mark 20%). This met our marks.", "That polarisation, against √3 times the remanent one of (111) HfO2 films with Ce, Y or Zr: 2.1 times as large on 5 values (mark 20%); the changes are 46% off; 2 of 2 go the right way. This missed our marks. A remanent value counts only the part of a film that is polar and switches.", "The steepest slope of a uniform reversal's energy against its polarisation, on the route where it's least, against the coercive fields along c of (111) HfO2 films with Ce, Y or Zr: 7.7 times as large on 5 values (mark 50%). This missed our marks. Films switch by nuclei and moving walls.", "Barriers have no measured values. Other dopants weren't checked, nor the effects of vacancies or strain.", "VASP's r²SCAN+rVV10 differs by 4% on 22 barriers (of 74 meV per formula unit on average).", "In undoped crystals, on 24 barriers (of 106 meV per formula unit on average), the differences from the RPA are 5% for r²SCAN+rVV10, 7% for r²SCAN, 5% for PBEsol, 9% for LDA and 12% for HSE06.", "The free path is searched twice, the second time harder, and the lower sound one is kept. ", "Our DFT code warns that the Berry phases' mesh is coarse, but 2×2×4 k-points changed 15 polarisations by 0.3% at most.", "Another quasi-random arrangement of the dopants changed 48 uniform barriers by 11% on average, and 37 meV per formula unit at most."], "doubts": ["Some of these results are doubtful; see the notes after them."], "starting_state": {"r²SCAN+rVV10": {"a_b_c_A": [5.284, 5.066, 5.109], "angles_deg": [90.7, 90.7, 90.7], "volume_per_cation_site_A3": 34.18, "by_element": {"La": {"coordination": 6.5, "bond_A": 2.397, "bader_charge_e": 2.14}, "Hf": {"coordination": 6.6, "bond_A": 2.135, "bader_charge_e": 2.73}, "O": {"coordination": 3.3, "bond_A": 2.14, "bader_charge_e": -1.37}}, "mean_anion_shifts_from_fluorite_A": {"tetragonal_along_a": 0.352, "polar_along_c": 0.268, "antipolar_along_c": 0.272}, "mean_stress_in_the_plane_GPa": 3.6}, "gap_eV": {"r²SCAN+rVV10": 4.0, "HSE06": 5.07}}, "uniform_reversal": {"by the tetragonal structure": {"motion": "The threefold oxygens go back through their fluorite sites, and the same layers end polar.", "barrier_meV_per_formula_unit": {"r²SCAN+rVV10": 79.3, "r²SCAN": 77.1, "PBEsol": 70.5, "LDA": 70.0, "HSE06": 74.6}, "polarisation_uC_per_cm2": {"r²SCAN+rVV10": 45.7, "r²SCAN": 43.6, "PBEsol": 46.0, "LDA": 48.5}, "steepest_slope_as_a_field_there_and_back_MV_per_cm": {"r²SCAN+rVV10": [12.7, 10.3], "r²SCAN": [11.4, 9.5], "PBEsol": [11.9, 9.7], "LDA": [12.5, 9.4]}, "reversed_state's_energy_meV_per_formula_unit": {"r²SCAN+rVV10": 43.9, "r²SCAN": 41.9, "PBEsol": 37.5, "LDA": 39.6}, "r²SCAN+rVV10": {"band": "It began as a straight one by the undistorted tetragonal structure, since a band by way of the relaxed tetragonal minimum was higher.", "polarisation_normal_to_the_film_uC_per_cm2": 26.3, "anions'_mean_travel_against_the_cations_A": 0.511, "effective_charge_of_an_anion_over_that_travel_e": -1.93, "images": {"charge_switched_uC_per_cm2": [0.0, 6.3, 13.1, 20.9, 30.0, 41.1, 50.9, 57.2, 63.7, 72.3, 79.3, 85.4, 91.3], "energy_meV_per_formula_unit": [0.0, 6.8, 23.8, 43.5, 57.7, 62.1, 67.7, 76.0, 79.2, 75.1, 63.1, 50.0, 43.9], "largest_force_left_eV_per_A": 0.04}}, "top": {"r²SCAN+rVV10": {"a_b_c_A": [5.26, 5.094, 5.083], "angles_deg": [90.6, 91.3, 90.6], "volume_per_cation_site_A3": 34.04, "by_element": {"La": {"coordination": 7.0, "bond_A": 2.38, "bader_charge_e": 2.14}, "Hf": {"coordination": 6.3, "bond_A": 2.128, "bader_charge_e": 2.73}, "O": {"bond_A": 2.137, "bader_charge_e": -1.37}}, "mean_anion_shifts_from_fluorite_A": {"tetragonal_along_a": 0.291, "polar_along_c": -0.083, "antipolar_along_c": -0.071}, "mean_stress_in_the_plane_GPa": 1.3}, "gap_eV": {"r²SCAN+rVV10": 3.92, "HSE06": 5.01}}}, "with the layers changing roles": {"motion": "The spacer layers turn polar as the polar ones turn into spacers. Halfway is the Pbcn structure, or the tetragonal one where the antipolar shift vanishes.", "barrier_meV_per_formula_unit": {"r²SCAN+rVV10": 77.3, "r²SCAN": 55.6, "PBEsol": 71.1, "HSE06": 50.2}, "HSE06_along_the_band": {"about": "The r²SCAN+rVV10 top is image 7, where the start is 0. HSE06 was run on each inner image whose r²SCAN+rVV10 energy over the start is positive and exceeds 80% of HSE06's at that top, and its highest counts as its top. Its own path wasn't relaxed.", "energy_by_image_meV_per_formula_unit": {"3": 33.2, "4": 39.0, "5": 41.2, "6": 43.9, "7": 48.2, "8": 50.2, "9": 48.5, "10": 40.5}}, "polarisation_uC_per_cm2": {"r²SCAN+rVV10": 43.8, "r²SCAN": 41.2, "PBEsol": 42.5, "LDA": 45.8}, "steepest_slope_as_a_field_there_and_back_MV_per_cm": {"r²SCAN+rVV10": [15.2, 11.4], "r²SCAN": [11.8, 10.3], "PBEsol": [14.2, 8.3]}, "reversed_state's_energy_meV_per_formula_unit": {"r²SCAN+rVV10": 25.8, "r²SCAN": 21.7, "PBEsol": 22.2, "LDA": 26.4}, "no_field": "In LDA the band takes another way, or is too irregular for one.", "antipolar_shift_near_halfway_A": {"r²SCAN+rVV10": 0.28, "r²SCAN": 0.29, "PBEsol": 0.27, "LDA": 0.06}, "r²SCAN+rVV10": {"polarisation_normal_to_the_film_uC_per_cm2": 25.2, "anions'_mean_travel_against_the_cations_A": 0.49, "effective_charge_of_an_anion_over_that_travel_e": -1.94, "images": {"charge_switched_uC_per_cm2": [0.0, 7.4, 14.8, 21.9, 28.4, 34.8, 41.2, 48.7, 55.4, 63.8, 72.5, 80.8, 87.6], "energy_meV_per_formula_unit": [0.0, 10.5, 33.6, 53.5, 65.4, 71.6, 75.4, 77.4, 75.7, 68.2, 54.3, 34.6, 25.8], "largest_force_left_eV_per_A": 0.05}}, "top": {"r²SCAN+rVV10": {"a_b_c_A": [5.448, 5.035, 5.17], "angles_deg": [90.3, 88.2, 89.1], "volume_per_cation_site_A3": 35.44, "by_element": {"La": {"coordination": 6.5, "bond_A": 2.398, "bader_charge_e": 2.15}, "Hf": {"coordination": 5.8, "bond_A": 2.093, "bader_charge_e": 2.73}, "O": {"coordination": 2.9, "bond_A": 2.101, "bader_charge_e": -1.37}}, "mean_anion_shifts_from_fluorite_A": {"tetragonal_along_a": 0.427, "polar_along_c": -0.006, "antipolar_along_c": 0.275}, "mean_stress_in_the_plane_GPa": 0.7}, "gap_eV": {"r²SCAN+rVV10": 4.15, "HSE06": 5.22}}}, "across the cation planes": {"motion": "The threefold oxygens go on through a plane of cations, by the Pbcm structure. That moves charge the opposite way to the other two routes.", "barrier_meV_per_formula_unit": {"r²SCAN+rVV10": 157.2, "r²SCAN": 168.0, "PBEsol": 156.3, "LDA": 155.2, "HSE06": 182.1}, "polarisation_uC_per_cm2": {"r²SCAN+rVV10": 67.8, "r²SCAN": 69.3, "PBEsol": 67.9, "LDA": 67.4}, "steepest_slope_as_a_field_there_and_back_MV_per_cm": {"r²SCAN+rVV10": [18.8, 17.6], "r²SCAN": [19.2, 18.2], "PBEsol": [19.0, 18.0], "LDA": [20.4, 18.8]}, "reversed_state's_energy_meV_per_formula_unit": {"r²SCAN": 3.4, "PBEsol": 2.3, "LDA": 1.9}, "r²SCAN+rVV10": {"polarisation_normal_to_the_film_uC_per_cm2": 39.0, "anions'_mean_travel_against_the_cations_A": 0.719, "effective_charge_of_an_anion_over_that_travel_e": -2.04, "images": {"charge_switched_uC_per_cm2": [0.0, 7.3, 17.2, 30.1, 46.6, 65.5, 85.8, 103.3, 117.6, 128.4, 135.6], "energy_meV_per_formula_unit": [0.0, 9.4, 44.7, 93.8, 138.6, 157.0, 139.9, 97.9, 46.7, 12.3], "largest_force_left_eV_per_A": 0.03}}, "top": {"r²SCAN+rVV10": {"a_b_c_A": [5.32, 5.008, 5.053], "angles_deg": [92.0, 90.9, 90.9], "volume_per_cation_site_A3": 33.62, "by_element": {"La": {"coordination": 6.6, "bond_A": 2.423, "bader_charge_e": 2.14}, "Hf": {"coordination": 6.1, "bond_A": 2.121, "bader_charge_e": 2.71}, "O": {"coordination": 3.0, "bond_A": 2.118, "bader_charge_e": -1.36}}, "mean_anion_shifts_from_fluorite_A": {"tetragonal_along_a": 0.351, "polar_along_c": 0.609, "antipolar_along_c": 0.606}, "mean_stress_in_the_plane_GPa": 4.2}, "gap_eV": {"r²SCAN+rVV10": 4.01, "HSE06": 5.06}}}}, "easiest_uniform_route": {"r²SCAN+rVV10": "with the layers changing roles or by the tetragonal structure (within 2 meV)", "r²SCAN": "with the layers changing roles", "PBEsol": "by the tetragonal structure or with the layers changing roles (within 2 meV)", "HSE06": "with the layers changing roles"}, "lowest_free_path_found": {"search": "PET-MAD relaxed 14 paths, towards 3 reversed states. The one that was kept, by its r²SCAN+rVV10 top, began as the route across the cation planes, taken by single rows of oxygen. It has 10 high summits in PET-MAD, of which r²SCAN+rVV10 refined 1.", "barrier_meV_per_formula_unit": {"r²SCAN+rVV10": 49.9, "r²SCAN": 55.5, "PBEsol": 50.1, "LDA": 48.5}, "PET-MAD": {"deepest_well_on_the_way_under_both_polar_states_meV_per_formula_unit": 8}, "r²SCAN+rVV10": {"barrier_eV_per_cell": 1.6, "barrier_over_the_lowest_uniform_one": 0.65, "rows_of_oxygen_at_the_top": {"under a fifth of the way": 5, "on their way": 3, "over four fifths of the way": 0}}, "top": {"r²SCAN+rVV10": {"a_b_c_A": [5.279, 5.048, 5.102], "angles_deg": [91.0, 90.8, 90.9], "volume_per_cation_site_A3": 33.98, "by_element": {"La": {"coordination": 6.4, "bond_A": 2.407, "bader_charge_e": 2.14}, "Hf": {"coordination": 6.6, "bond_A": 2.137, "bader_charge_e": 2.72}, "O": {"coordination": 3.3, "bond_A": 2.139, "bader_charge_e": -1.36}}, "mean_anion_shifts_from_fluorite_A": {"tetragonal_along_a": 0.343, "polar_along_c": 0.468, "antipolar_along_c": 0.472}, "mean_stress_in_the_plane_GPa": 4.9}, "gap_eV": {"r²SCAN+rVV10": 4.2, "HSE06": 5.28}}}, "changes": {"from": "HfO2 with La on 6.25% of the cation sites and compensating vacancies on 1.56% of the O sites, as a (111) film at 0% biaxial strain", "the barrier to uniform reversal by the tetragonal structure, in meV per formula unit": {"r²SCAN+rVV10": 6.1, "r²SCAN": 7.4, "PBEsol": 5.8, "LDA": 3.9, "HSE06": 9.7, "methods_agree_on_the_sign": "yes"}, "the barrier to uniform reversal with the layers changing roles, in meV per formula unit": {"r²SCAN": -10.1, "HSE06": -14.5, "methods_agree_on_the_sign": "yes among these, but there is no value in LDA"}, "the barrier to uniform reversal across the cation planes, in meV per formula unit": {"r²SCAN+rVV10": 3.7, "r²SCAN": 3.6, "PBEsol": 3.3, "HSE06": 3.9, "methods_agree_on_the_sign": "yes"}, "the barrier on the lowest free path found, in meV per formula unit": {"methods_agree_on_the_sign": "yes among these, but there is no value in r²SCAN, PBEsol and LDA", "note": "In the other case the free path's top may not be its true saddle. The two paths lead to different reversed states, by different routes, which the methods can rank differently."}, "the polarisation that reverses by the tetragonal structure, in μC/cm²": {"r²SCAN+rVV10": -2.1, "r²SCAN": -2.4, "PBEsol": -2.1, "LDA": -1.8, "methods_agree_on_the_sign": "yes"}, "the polarisation that reverses across the cation planes, in μC/cm²": {"r²SCAN+rVV10": 1.4, "r²SCAN": 1.6, "PBEsol": 1.4, "LDA": 1.2, "methods_agree_on_the_sign": "yes"}}, "r²SCAN+rVV10_structure_at_the_top_with_the_layers_changing_roles": {"cell_A": [[10.895, -0.12, 0.055], [0.263, 10.067, 0.055], [0.263, -0.12, 10.337]], "fractional_positions": {"La": "0.0072 0.9990 0.0230; 0.2440 0.4897 0.2589", "Hf": "0.0213 0.9932 0.5173; 0.9660 0.2539 0.2731; 0.9846 0.2496 0.7604; 0.0196 0.4996 0.0141; 0.0251 0.4918 0.5204; 0.9842 0.7367 0.2593; 0.9732 0.7476 0.7605; 0.2274 0.0126 0.2692; 0.2278 0.9974 0.7614; 0.2561 0.2314 0.9864; 0.2773 0.2561 0.5289; 0.2310 0.5161 0.7645; 0.2650 0.7650 0.0320; 0.2793 0.7604 0.5195; 0.5114 0.0044 0.0255; 0.5343 0.9906 0.5275; 0.4887 0.2384 0.2736; 0.4886 0.2467 0.7691; 0.5176 0.5036 0.0109; 0.5211 0.4950 0.5247; 0.4822 0.7517 0.2627; 0.4753 0.7546 0.7723; 0.7324 0.0177 0.2593; 0.7355 0.9897 0.7786; 0.7683 0.2539 0.0129; 0.7670 0.2562 0.5302; 0.7143 0.5055 0.2697; 0.7313 0.5080 0.7623; 0.7666 0.7549 0.0258; 0.7754 0.7542 0.5145", "O": "0.1637 0.1305 0.1250; 0.0659 0.1065 0.3570; 0.1683 0.1167 0.6146; 0.1125 0.1459 0.8689; 0.0689 0.3777 0.1627; 0.1563 0.3638 0.4292; 0.0954 0.3844 0.6765; 0.1806 0.4019 0.9277; 0.1488 0.6249 0.1033; 0.0742 0.6059 0.3668; 0.1682 0.6199 0.6069; 0.0714 0.6093 0.8516; 0.1104 0.8665 0.1786; 0.1823 0.9017 0.4305; 0.0897 0.8813 0.6710; 0.1686 0.8773 0.9074; 0.4012 0.1609 0.1171; 0.3301 0.1464 0.3659; 0.4285 0.1402 0.6134; 0.3483 0.1181 0.8588; 0.4111 0.3746 0.4129; 0.3467 0.3736 0.6756; 0.4169 0.3571 0.9309; 0.4030 0.6334 0.1166; 0.3283 0.6622 0.3606; 0.4133 0.6332 0.6227; 0.3261 0.6440 0.8715; 0.3515 0.8905 0.1638; 0.4339 0.8685 0.4202; 0.3513 0.8806 0.6641; 0.4155 0.8697 0.9227; 0.6422 0.1402 0.1256; 0.5817 0.1084 0.3712; 0.6744 0.1089 0.6249; 0.5905 0.1178 0.8735; 0.5478 0.4013 0.1769; 0.6580 0.3755 0.4138; 0.5987 0.3717 0.6640; 0.6658 0.3900 0.9191; 0.6489 0.6266 0.1209; 0.5700 0.6147 0.3718; 0.6688 0.6086 0.6062; 0.5773 0.6142 0.8569; 0.5919 0.8918 0.1674; 0.6833 0.8915 0.4154; 0.6001 0.8679 0.6694; 0.6550 0.8827 0.9244; 0.8784 0.1375 0.1386; 0.8223 0.1408 0.3763; 0.9232 0.1423 0.6082; 0.8429 0.1289 0.8655; 0.8148 0.3760 0.1616; 0.9067 0.3756 0.4187; 0.8447 0.3716 0.6706; 0.9207 0.3585 0.9186; 0.9066 0.6341 0.1095; 0.8211 0.6387 0.3556; 0.9109 0.6289 0.6170; 0.8237 0.6323 0.8699; 0.8422 0.8708 0.1708; 0.9343 0.8490 0.4224; 0.8451 0.8761 0.6577; 0.8901 0.8628 0.9008"}}, "notes_on_the_results": {"doubts": ["In LDA the band with the layers changing roles settled on another way than in r²SCAN+rVV10, so its top (55.0 meV per formula unit) isn't counted as this route's barrier.", "In PBEsol the band with the layers changing roles turns sharply at its highest image, which thus wasn't climbing when the band ended. So that barrier is only that image's height, and may be no saddle's."]}, "run_times": ["tighter r²SCAN+rVV10 relaxations of the phases in our DFT code, 7 runs (95 atoms): 67 to 163 s each on 8 vCPUs (AMD EPYC 9755, Intel Xeon).", "one route's r²SCAN+rVV10 relaxations and elastic bands in our DFT code, with starts and steps from PET-MAD, 4 runs (95 atoms): 726 to 1,698 s each on 8 vCPUs (AMD EPYC 9755).", "a search for paths with PET-MAD, and its r²SCAN+rVV10 saddles in our DFT code, 2 runs (95 atoms): 1,485 to 1,592 s each on 16 vCPUs (Intel Xeon 6975P-C).", "r²SCAN+rVV10 single points in our DFT code, with a search for lower electronic states and Bader charges (95 atoms): 3,240 s on 8 vCPUs (AMD EPYC 9755).", "the phases, bands and saddle relaxed again in r²SCAN, in our DFT code, with steps from PET-MAD (95 atoms): 2,654 s on 8 vCPUs (AMD EPYC 9755).", "tighter r²SCAN relaxations of the phases in our DFT code (95 atoms): 566 s on 8 vCPUs (AMD EPYC 9755).", "r²SCAN single points in our DFT code, with a search for lower electronic states (95 atoms): 1,144 s on 8 vCPUs (AMD EPYC 9755).", "the phases, bands and saddle relaxed again in PBEsol, in our DFT code, with steps from PET-MAD (95 atoms): 3,044 s on 8 vCPUs (AMD EPYC 9755).", "tighter PBEsol relaxations of the phases in our DFT code (95 atoms): 351 s on 8 vCPUs (AMD EPYC 9755).", "PBEsol single points in our DFT code, with a search for lower electronic states (95 atoms): 361 s on 8 vCPUs (AMD EPYC 9755).", "the phases, bands and saddle relaxed again in LDA, in our DFT code, with steps from PET-MAD (95 atoms): 2,550 s on 8 vCPUs (AMD EPYC 9755).", "tighter LDA relaxations of the phases in our DFT code (95 atoms): 257 s on 8 vCPUs (AMD EPYC 9755).", "LDA single points in our DFT code, with a search for lower electronic states (95 atoms): 345 s on 8 vCPUs (AMD EPYC 9755).", "HSE06 single points in our DFT code, with a search for lower electronic states, 2 runs (95 atoms): 75 to 92 s each on one H100.", "r²SCAN+rVV10 single points in our DFT code, with a search for lower electronic states and Berry phases (95 atoms): 2,640 s on 8 vCPUs (AMD EPYC 9755).", "r²SCAN single points in our DFT code, with a search for lower electronic states and Berry phases (95 atoms): 2,823 s on 8 vCPUs (AMD EPYC 9755).", "PBEsol single points in our DFT code, with a search for lower electronic states and Berry phases (95 atoms): 1,062 s on 8 vCPUs (AMD EPYC 9755).", "LDA single points in our DFT code, with a search for lower electronic states and Berry phases (95 atoms): 691 s on 8 vCPUs (AMD EPYC 9755)."]}